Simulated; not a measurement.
{"what": "The passage of one Au atom through monolayer h-BN with no defect.", "series": ["Metals through monolayer h-BN with no defect (the metal changes)", "Au through monolayer h-BN with no defect, under biaxial tension (the strain changes)", "Au through openings in monolayer h-BN (the opening changes)", "Au through sheets with no defect (the sheet changes)"], "method": "Plane-wave PAW DFT in our DFT code, with a smooth cutoff about 510 eV, Gaussian smearing of 0.01 eV, a dipole correction and a search for lower electronic states at each minimum and top. Structures, and every value that names no other method, are from r²SCAN+rVV10 on Γ alone, at its own lattice constant. The values of HSE06+rVV10, rev-vdW-DF2, RPBE are single points at those structures, and not their own minima or saddles. HSE06's rVV10 has our DFT code's own fitted damping. RPBE has no dispersion. The periodic cell is neutral, with one guest, and the sheet free-standing, with no substrate, metal film or field. Energies are static, with no zero-point or thermal terms, and with collinear spin and no spin–orbit coupling.", "search": "The learned potential PET-MAD-S 1.6 proposed the structures: it dropped the atom on up to ten spots of each face (or of one, where they're alike) and put it at 16 random places in the sheet, all within 2.3 Å of the cell's middle, and relaxed 4 ways through, of which 2 had their minima relaxed in DFT. The minima and tops given here were then relaxed in r²SCAN+rVV10, with every atom free and the cell fixed, the tops by a climbing elastic band. The atom was also dropped on any of the usual sites that those lacked in r²SCAN+rVV10 itself. The path is the lowest over all those hops, which may be joined through copies by symmetry. Hops that looked far lower than the highest weren't climbed. No path was tried on which the atom stays behind in place of one of the sheet's, so a lower route may exist.", "lab_check": "The barriers are unchecked, as we found no measured one for a metal's passage through a known opening. Against related measurements, mostly on supported sheets or bulk crystals, r²SCAN+rVV10 missed two of our marks. Taking a top under the free atom's energy plus 0.3 eV as passable, it gave 4 of 5 reported outcomes (3 of them inferred with DFT's help), but not the only one that was blocked, Au at bilayer silica. For K on graphene it gave a binding 46% (0.46 eV) stronger, and a height just over 7% lower, than those on graphite, against marks of 25% and 7%. It met our marks on 6 bond lengths in graphene's holes (1.2% off on average; 4 are EXAFS fits of N-doped carbon powders) and on adatoms' sites and magnetism (5 of 6 right, but not Co's site).", "known_errors": "The search can miss a lower path or minimum. A second one, with other random starts and twice the effort, moved 5 of 58 random cases' barriers by over 0.1 eV: one down by 0.4 eV (53%), and four up by 8 to 14%. Another learned potential led DFT to a barrier over 0.1 eV lower in 2 of 27 (by 4 to 5%), and to such a deeper minimum in 1 of 28 (by 7% of its binding). Cells about twice as large moved 10 barriers by 0.05 eV on average (1.5% of their mean, but 45% of the smallest), and their binding energies by up to 7%, though the cases that depend most on the k-mesh weren't among them. In 4 cases VASP, on the same structures, differed by up to 0.02 eV in the barrier (at most 8%) and up to 0.13 eV in the binding energy (29% of that one).", "definitions": "A minimum counts if the guest has pulled none of the sheet's atoms from its place, or else only where no other was found. A landing is the lowest such one that an atom dropped from that side relaxed into, which can lie within the sheet, or at which the proposed paths stopped at over 0.5 Å from the middle on that side, if the way from there has the same top. A barrier is the path's top over that landing, so it leaves out the energy to get away again afterwards. The binding energy is the free atom's and the empty sheet's, less that of the deepest minimum that counts, which needn't lie on the path. A height is over the sheet's middle plane, as that lies about the atom. The solid metal is fcc Au.", "empty_sheet": {"cell": "B36N36", "unstrained_lattice_constant_A": 2.499, "faces_are_alike": true, "widest_straight_channel_radius_to_the_nuclei_A": 1.44, "buckling_A": 0.01, "cell_moment_muB": {"r²SCAN+rVV10": 0.0, "HSE06+rVV10": 0.0, "rev-vdW-DF2": 0.0, "RPBE": 0.0}, "highest_filled_and_lowest_empty_level_from_the_upper_vacuum_eV": {"r²SCAN+rVV10": [-6.04, -0.84], "HSE06+rVV10": [-6.58, -1.03]}}, "free_atom_moment_muB": {"r²SCAN+rVV10": 1.0, "HSE06+rVV10": 1.0, "rev-vdW-DF2": 1.0, "RPBE": 1.0}, "energies": {"barrier_from_above_eV": {"r²SCAN+rVV10": 8.14, "HSE06+rVV10": 8.59, "rev-vdW-DF2": 7.88, "RPBE": 7.68}, "binding_energy_eV": {"r²SCAN+rVV10": 0.54, "HSE06+rVV10": 0.32, "rev-vdW-DF2": 0.37, "RPBE": -0.19}, "top_over_the_free_atom_eV": {"r²SCAN+rVV10": 7.59, "HSE06+rVV10": 8.26, "rev-vdW-DF2": 7.51, "RPBE": 7.87}, "deepest_minimum_over_the_solid_metal_eV": {"r²SCAN+rVV10": 3.27}, "top_over_the_solid_metal_eV": {"r²SCAN+rVV10": 11.41}}, "agreement": {"barrier_from_above": "The 4 functionals span 0.91 eV (11% of r²SCAN+rVV10's value), and agree on the sign.", "binding_energy": "The 4 functionals span 0.73 eV (135% of r²SCAN+rVV10's value), and differ in sign.", "top_over_the_free_atom": "The 4 functionals span 0.75 eV (10% of r²SCAN+rVV10's value), and agree on the sign."}, "rates": {"about": "log₁₀ of the passages a second of an atom at the upper landing, by Arrhenius's law with an assumed, and not calculated, attempt frequency of 10¹³ per second. It leaves out getting away on the far side, and the atom's leaving by easier ways.", "at_100_C": {"r²SCAN+rVV10": -96.9, "HSE06+rVV10": -103.0, "rev-vdW-DF2": -93.4, "RPBE": -90.7, "spread_in_decades": 12.3}, "at_400_C": {"r²SCAN+rVV10": -47.9, "HSE06+rVV10": -51.3, "rev-vdW-DF2": -46.0, "RPBE": -44.5, "spread_in_decades": 6.8}}, "landing_from_above": {"height_A": 2.42, "nearest_neighbours_A": {"N": [2.39]}, "guest_hirshfeld_moment_muB": 0.81, "guest_bader_charge_e": -0.11, "largest_move_of_a_sheet_atom_A": 0.07, "cell_moment_muB": {"r²SCAN+rVV10": 1.0, "HSE06+rVV10": 1.0, "rev-vdW-DF2": 1.0, "RPBE": 1.0}, "highest_filled_and_lowest_empty_level_from_the_upper_vacuum_eV": {"r²SCAN+rVV10": [-5.36, -3.94], "HSE06+rVV10": [-5.37, -3.53]}}, "top_of_the_path": {"height_A": 0.23, "nearest_neighbours_A": {"N": [1.98, 2.13], "B": [2.04, 2.06]}, "guest_hirshfeld_moment_muB": 0.17, "guest_bader_charge_e": 0.14, "sheet_bonds_opened": ["B–N from 1.44 to 3.40 Å", "B–N from 1.44 to 3.52 Å"], "largest_move_of_a_sheet_atom_A": 2.32, "cell_moment_muB": {"r²SCAN+rVV10": 1.0, "HSE06+rVV10": 1.0, "rev-vdW-DF2": 1.0, "RPBE": 1.0}, "highest_filled_and_lowest_empty_level_from_the_upper_vacuum_eV": {"r²SCAN+rVV10": [-4.46, -3.14], "HSE06+rVV10": [-4.8, -2.95]}, "energy_of_bending_the_sheet_alone_eV": 11.82}, "path": {"about": "From above to below, in r²SCAN+rVV10. Energies count from the landing from above, and the images' include the smearing's entropy.", "steps": [{"minimum_eV": 0.0, "height_A": 2.42, "nearest_neighbours_A": {"N": [2.39]}}, {"hop": "climbed", "top_eV": 8.14, "images_height_A": [2.42, 2.47, 1.92, 1.09, 0.23, -1.24, -2.26, -2.46, -2.42], "images_eV": [0.0, 0.14, 7.02, 8.05, 8.14, 7.53, 0.74, 0.06, 0.0], "images_cell_moment_muB": [1.0, 1.0, 1.0, 1.0, 1.0, 1.0, 1.0, 1.0, 1.0]}, {"minimum_eV": 0.0, "height_A": -2.42, "nearest_neighbours_A": {"N": [2.39]}}], "higher_paths_tops_eV": [9.1]}, "structures": {"about": "Cartesian positions in Å, from r²SCAN+rVV10, of the guest and of 24 of the sheet's atoms about its way.", "cell": [[14.996, 0.0, 0.0], [-7.498, 12.987, 0.0], [0.0, 0.0, 14.0]], "empty": ["B 0.00 1.44 0.00", "N 1.25 0.72 0.00", "B -1.25 3.61 0.00", "N 0.00 2.89 0.00", "B 2.50 -2.89 0.00", "B 1.25 -0.72 0.00", "N 2.50 -1.44 0.00", "B 2.50 1.44 0.00", "N 3.75 0.72 0.00", "B 1.25 3.61 0.00", "N 2.50 2.89 0.00", "B 3.75 -0.72 0.00", "N -3.75 0.72 0.00", "B -2.50 -2.89 0.00", "N -1.25 -3.61 0.00", "B -3.75 -0.72 0.00", "N -2.50 -1.44 0.00", "B -2.50 1.44 0.00", "N -1.25 0.72 0.00", "N -2.50 2.89 0.00", "B 0.00 -2.89 0.00", "N 1.25 -3.61 0.00", "B -1.25 -0.72 0.00", "N 0.00 -1.44 0.00"], "landing_from_above": ["Au -1.25 0.70 2.46", "B 0.02 1.45 0.04", "N 1.25 0.72 0.00", "B -1.25 3.61 0.01", "N 0.00 2.89 0.01", "B 2.50 -2.89 0.00", "B 1.25 -0.72 0.01", "N 2.50 -1.44 0.00", "B 2.50 1.44 0.00", "N 3.75 0.72 -0.01", "B 1.25 3.61 0.00", "N 2.50 2.89 0.00", "B 3.75 -0.72 0.00", "N -3.75 0.72 0.01", "B -2.50 -2.89 0.00", "N -1.25 -3.61 0.00", "B -3.75 -0.72 0.01", "N -2.50 -1.45 0.00", "B -2.52 1.45 0.04", "N -1.25 0.72 0.07", "N -2.50 2.89 0.01", "B 0.00 -2.89 0.00", "N 1.25 -3.61 -0.01", "B -1.25 -0.74 0.04", "N 0.00 -1.45 0.00"], "top_of_the_path": ["Au -0.75 -0.09 0.70", "B 0.23 1.43 -0.28", "N 1.38 0.74 -0.78", "B -1.23 3.52 0.26", "N 0.05 2.83 -0.07", "B 2.54 -2.90 -0.45", "B 1.37 -0.74 -0.71", "N 2.60 -1.47 -0.72", "B 2.61 1.47 -0.68", "N 3.84 0.73 -0.71", "B 1.30 3.59 -0.22", "N 2.56 2.91 -0.45", "B 3.84 -0.73 -0.69", "N -3.88 0.70 0.63", "B -2.54 -2.88 0.68", "N -1.23 -3.48 0.35", "B -3.94 -0.74 0.71", "N -2.84 -1.54 1.31", "B -2.72 1.45 1.13", "N -2.00 0.77 2.19", "N -2.48 2.83 0.60", "B 0.04 -2.80 -0.08", "N 1.28 -3.58 -0.21", "B -2.11 -0.63 2.13", "N 0.15 -1.42 -0.45"]}, "run_times": ["relaxation with r²SCAN+rVV10 in our DFT code (2 atoms): 4 s on 8 vCPUs (AMD EPYC).", "starting structures, relaxed by the learned potential PET-MAD-S 1.6 (72 atoms): 69 s on 4 vCPUs (AMD EPYC).", "r²SCAN+rVV10 relaxations in our DFT code, with searches for lower electronic states, 10 runs (72 to 73 atoms): 25 to 101 s each on 16 vCPUs (AMD EPYC).", "a search for resting places and paths, by the learned potential PET-MAD-S 1.6 (73 atoms): 689 s on 8 vCPUs (AMD EPYC).", "r²SCAN+rVV10 climbing elastic band in our DFT code, with a search for lower electronic states at its top, 2 runs (73 atoms): 709 to 1,095 s each on 16 vCPUs (AMD EPYC).", "single points in our DFT code, with searches for lower electronic states, by r²SCAN+rVV10, rev-vdW-DF2, RPBE, 4 runs (1 to 73 atoms): 49 to 124 s each on 16 vCPUs (AMD EPYC).", "HSE06+rVV10 single point in our DFT code, started from r²SCAN+rVV10's, with searches for lower electronic states, 4 runs (1 to 73 atoms): 15 to 27 s each on one H200.", "single points in our DFT code, with searches for lower electronic states, by r²SCAN+rVV10 (72 atoms): 69 s on 16 vCPUs (AMD EPYC).", "r²SCAN+rVV10 relaxation of the solid metal in our DFT code (1 atoms): 14 s on 8 vCPUs (AMD EPYC)."]}